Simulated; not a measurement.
{"fragment": "Si2Cl6", "formula": "Si2Cl6", "face": "Mo₅Si₃(110)", "about": "Part of a network of reactions for the thermal atomic layer deposition of Mo5Si3 on itself. The slab was cut from the crystal at rev-vdW-DF2's lattice (a = 9.661, c = 4.905 Å), and is 6.8 Å thick, with its lowest 39% of atoms held and Si outermost. In rev-vdW-DF2 it had the lowest surface energy of 18 endings of 3 low-index faces that aren't polar, each in its smallest cell, at chemical potentials midway between those of the film's equilibria with its two neighbouring solids. In rev-vdW-DF2's tests of this slab with Cl, CO and an adatom, a finer k-mesh than the energies' moved an energy of adsorption by up to 0.01 eV (0.7%), a wider cell (where the site was the same) by 0.010 eV (0.5%), and more held layers by 0.11 eV (5.8%), where the percentages are of those energies' mean size.", "method": "Plane-wave PAW DFT. rev-vdW-DF2 made the structures and vibrations, from starts that learned potentials proposed, and r²SCAN+rVV10, optB88-vdW and RPBE are single points on those structures. optB88-vdW is close kin to rev-vdW-DF2, so their agreement shows little, and RPBE has no dispersion, so it binds large fragments too weakly. A star marks what is adsorbed. Each fragment is alone in its cell on a clean face, where a film that grows is crowded and rough. Energies are electronic, with no zero-point energy unless they say so. The slab is Mo30Si24, with its lowest 21 atoms held, in a cell of 1.01 nm² by 25 Å, with a dipole correction. Its k-mesh is 2×2 shifted for structures and 3×3 for energies, which are extrapolated from a Gaussian smearing of 0.2 eV. Each energy had a search for lower electronic states. rev-vdW-DF2's also tested for a magnet, and the other methods have spin only where it found one. Free molecules and solids were relaxed in rev-vdW-DF2 too, in cells and meshes of their own, and each method has one cutoff for them and the slab. Atoms count as bonded within 1.22 times the sum of their covalent radii plus 0.1 Å, and hollows of different stacking aren't told apart. Wavenumbers are with the slab held still, so by the reduced mass the stretch of a bond to one of its atoms is too low, by up to about half where that atom is much the lighter.", "search": "The learned potential PET-MAD relaxed 112 starts, which were made by bringing the free molecule down onto the face, so a form that lies behind a barrier isn't among them. It then tried 96 changes to the lowest. Another learned potential relaxed 144 more starts. DFT relaxed 5 of the proposed structures.", "known_errors": ["Against 9 binding energies of H, O and small molecules on Ru, Rh and Ir, derived from measurements, the mean absolute error was 0.33 eV (29% of the mean size) in rev-vdW-DF2, 0.49 (43%) in r²SCAN+rVV10, 0.33 (29%) in optB88-vdW and 0.29 (25%) in RPBE. In rev-vdW-DF2, all of them were too strong. RPBE's error is mostly that of NH₃ and two alkanes, which it binds too weakly or not at all. In rev-vdW-DF2, 7 differences between them of over 0.2 eV (0.61 on average) were 25% off, and 100% had the right sign. So rev-vdW-DF2 missed our pass mark (0.2 eV and 25%, with differences under 50% off and 85% right in sign). Trends between faces are barely tested. No measured case had a halogen, a precursor or a large ligand, or was on Mo or a compound.", "A random 75 early fragments were searched again, about three times as hard and from another seed. In rev-vdW-DF2 that found a state over 0.1 eV lower (3% of a mean formation energy) in 6 of them, by at most 0.8 eV. The larger ones among them had had about 50 to 65 starts on PET-MAD, where later ones have 112."], "adsorption_energy_eV": {"reaction": "Si2Cl6(g) → Si2Cl6*", "rev-vdW-DF2": -0.52, "r²SCAN+rVV10": -0.55, "optB88-vdW": -0.68, "RPBE": 0.29, "range": "0.97 eV, 190% of their mean size (0.16 eV without RPBE)", "signs": "differ, but only by RPBE's"}, "formation_energy_eV": {"reaction": "6 HCl(g) + 2 SiH4(g) → Si2Cl6* + 7 H2(g)", "rev-vdW-DF2": -5.27, "r²SCAN+rVV10": -5.47, "optB88-vdW": -5.6, "RPBE": -3.73, "range": "1.87 eV, 37% of their mean size (0.33 eV without RPBE)", "signs": "agree"}, "desorption": {"about": "Whole, by detailed balance with an ideal gas, assuming that every collision sticks with no barrier, on 15 sites a nm². It may react sooner. The adsorbate's atoms vibrate harmonically on a rigid slab, with imaginary modes and those under 50 cm⁻¹ raised to that, which understates the entropy of what is loosely bound.", "°C": [200, 300, 400], "rev-vdW-DF2_zero_point_change_on_adsorbing_eV": 0.02, "free_energy_of_adsorption_at_10_Pa_eV": {"rev-vdW-DF2": [0.77, 1.03, 1.28], "r²SCAN+rVV10": [0.75, 1.0, 1.25], "optB88-vdW": [0.61, 0.87, 1.12]}, "log10_rate_constant_per_s": {"rev-vdW-DF2": [11.9, 12.7, 13.2], "r²SCAN+rVV10": [11.6, 12.5, 13.0], "optB88-vdW": [10.2, 11.3, 12.0], "range": [1.7, 1.4, 1.2]}, "unbound_at_this_structure_or_too_weakly_bound_for_a_rate_in": ["RPBE"]}, "in_rev-vdW-DF2": {"bonded": "no bond to the slab", "bonds_to_the_slab_Å": "none, and the nearest contact is 3.65 Å", "own_bonds_Å": {"Cl1–Si2": 2.05, "Si2–Cl3": 2.05, "Si2–Cl4": 2.05, "Si2–Si5": 2.35, "Si5–Cl6": 2.05, "Si5–Cl7": 2.05, "Si5–Cl8": 2.05}, "bader_charge_e": -0.07, "bader_charges_e": {"Cl1": -0.73, "Si2": 2.15, "Cl3": -0.72, "Cl4": -0.74, "Si5": 2.15, "Cl6": -0.74, "Cl7": -0.72, "Cl8": -0.72}, "work_function_eV": {"clean": 4.92, "with_it": 4.82}, "largest_move_of_a_slab_atom_Å": 0.01, "wavenumbers_cm-1": "4i 7 9 21 26 31 35 61 62 115 115 122 163 166 196 198 226 328 430 559 560 570 583 590", "poses_and_their_eV_above_it_on_the_structures_mesh": [["no bond to the slab", 0.0], ["no bond to the slab", 0.04]], "structure_Å": "Cl1 0.00 0.00 3.66; Si2 1.60 1.20 4.09; Cl3 2.37 0.70 5.92; Cl4 3.05 0.95 2.67; Si5 0.90 3.44 4.16; Cl6 -0.47 3.81 2.68; Cl7 2.52 4.68 3.91; Cl8 0.03 3.81 5.98"}, "run_times": ["a search for a fragment's poses with the learned potential PET-MAD (62 atoms): 687 s on 16 vCPUs (AMD EPYC).", "relaxations with a learned potential, and not DFT (62 atoms): 13 s on one shared H100.", "rev-vdW-DF2 relaxation of a slab, 6 runs (54 to 62 atoms): 20 to 607 s each on 16 vCPUs (AMD EPYC, Intel Xeon).", "rev-vdW-DF2 single point on a slab, with a search for lower electronic states, 3 runs (54 to 62 atoms): 17 to 160 s each on 16 vCPUs (AMD EPYC, Intel Xeon).", "r²SCAN+rVV10 single point on a slab, with a search for lower electronic states, 2 runs (54 to 62 atoms): 51 to 124 s each on 16 vCPUs (AMD EPYC).", "optB88-vdW single point on a slab, with a search for lower electronic states, 2 runs (54 to 62 atoms): 33 to 41 s each on 16 vCPUs (Intel Xeon).", "RPBE single point on a slab, with a search for lower electronic states, 2 runs (54 to 62 atoms): 32 to 41 s each on 16 vCPUs (AMD EPYC, Intel Xeon).", "rev-vdW-DF2 force constants of an adsorbate by finite differences in the DFT code, 2 runs (62 atoms): 294 to 539 s each on 16 vCPUs (AMD EPYC, Intel Xeon)."]}